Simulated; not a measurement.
{"formula": "CsGeB3O7", "space_group": "Pna2_1", "property": "piezoelectric response", "method": {"name": "r²SCAN, from the Berry phases and stresses of strained cells, the Born charges and the vibrations at Γ, at 0 K", "program": "dft", "known_error": "In our tests of r²SCAN on three crystals like wurtzite, d₃₃ was 2 to 20% from the measured one, and a soft crystal's coefficients, or those whose electrons' and atoms' parts largely cancel, can be much further off."}, "notes": ["The coefficients are the independent ones of one domain, in Voigt's notation, with x along a and y in the plane of a and b. e is for a held strain, and d for a free crystal. Both change sign in the inverted crystal.", "The remaining notes are on the crystal's structure and ground state.", "The gap in r²SCAN is typically 20 to 30% too narrow, by our tests."], "values": {"largest_longitudinal_e_C_per_m2": 0.16, "largest_longitudinal_d_pC_per_N": 1.8, "largest_shear_d_pC_per_N": 5.1, "size_of_hydrostatic_d_pC_per_N": 0.8, "largest_longitudinal_g_mV_m_per_N": 38.0, "largest_thickness_coupling_k2_percent": 0.5, "largest_shear_thickness_coupling_k2_percent": 0.6, "largest_clamped_film_e31f_C_per_m2": 0.11, "largest_harvesting_figure_GPa": 0.26, "e_C_per_m2": {"e15": -0.04, "e24": -0.07, "e31": -0.03, "e32": -0.05, "e33": 0.16}, "d_pC_per_N": {"d15": -5.1, "d24": -2.2, "d31": -0.4, "d32": -2.2, "d33": 1.8}, "elastic_constants_GPa": {"C11": 63.4, "C12": 20.8, "C13": 22.7, "C22": 35.0, "C23": 17.1, "C33": 115, "C44": 31.3, "C55": 8.6, "C66": 23.3}}, "structure": {"cell": {"a": 9.58, "b": 9.855, "c": 7.018}, "sites": [["Cs", "4a", 0.0035, 0.1723, 0], ["Ge", "4a", 0.2275, 0.3891, 0.4876], ["B", "4a", 0.0411, 0.718, 0.9531], ["B", "4a", 0.1517, 0.5644, 0.1919], ["B", "4a", 0.1733, 0.509, 0.8612], ["O", "4a", 0.0744, 0.6741, 0.1477], ["O", "4a", 0.0932, 0.6159, 0.8129], ["O", "4a", 0.1043, 0.8507, 0.9147], ["O", "4a", 0.1095, 0.2625, 0.4307], ["O", "4a", 0.1856, 0.5459, 0.3802], ["O", "4a", 0.1997, 0.4767, 0.0523], ["O", "4a", 0.2356, 0.4222, 0.7346]], "relaxed_in": "r²SCAN", "starting_structure": "a measured one from the Crystallography Open Database"}, "ground_state": {"method": "r²SCAN", "program": "dft", "energy_above_hull_meV_per_atom": 0, "magnetic_order": "none"}, "notes_on_the_results": {"notes": ["The longitudinal e is largest in size along c, at +0.16 C/m². Of that, −0.33 comes from the electrons with the atoms held, and +0.49 from the atoms' shifts.", "A plate's most nearly longitudinal thickness vibration has a coupling k² of up to 0.5%, with the plate's normal along c. Along it, the static permittivity with the cell held is 5.3, and the stiffness against stretching is 115 GPa. A shear thickness vibration's k² is up to 0.6%, with the normal along (x, y, z) = (0.00, 0.62, 0.79). Its motion is along (x, y, z) = (0.00, 0.93, −0.36), with an e of 0.08 C/m² in size and a stiffness at zero field of 23.5 GPa. The static permittivity along that normal is 5.4.", "In a film that its substrate holds in the plane, the transverse coefficient e₃₁,f, which is the charge on its faces for a stretch in the plane, is up to 0.11 C/m² in size, with the film's normal along (x, y, z) = (0.00, 0.92, 0.40). With that normal, e₃₁,f is +0.11 C/m² for a stretch along (x, y, z) = (0.00, −0.40, 0.92), against +0.01 for one across that. Of the +0.11, −0.26 comes from the electrons with the atoms held, and +0.37 from the atoms' shifts. The harvesting figure e₃₁,f²/ε is up to 0.26 GPa, with the normal along (x, y, z) = (0.00, 0.92, 0.40), where the film's relative permittivity is 5.5.", "In size, the largest longitudinal d is 1.8 pC/N, along (x, y, z) = (0.87, 0.00, 0.50). The largest voltage coefficient g of a plate with electrodes on its faces, which is d over the free crystal's permittivity, both along its normal, is 38.0 mV m/N, along c. The largest shear coefficient of any cut is 5.1 pC/N in size, with the field along a, and the shear in a plane that contains the field. The hydrostatic coefficient, which is the polarisation that an equal pressure on all sides gives, is 0.8 pC/N in size. For a field along the polar axis, in whichever sense gives the larger result, the least of the three principal strain coefficients is −1.8 pC/N."]}, "run_times": {"this_property": ["r²SCAN DFPT Γ-point phonons, permittivity and Born charges with their ground state (48 atoms, 16 k-points, further k-points of its own for the field's response): 3.9 min on 16 vCPUs (Intel Xeon).", "r²SCAN single point with Berry-phase polarisation, 7 runs (48 atoms, 36 k-points): 22 to 41 s each on 16 vCPUs (Intel Xeon), summing to 3.1 min.", "Together these used 1.9 vCPU-hours."]}}